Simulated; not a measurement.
{"formula": "Ag2Au9Al4", "space_group": "P-3m1", "property": "relaxed structure and formation energy", "method": {"name": "r²SCAN", "program": "our DFT code", "known_error": "On alloys and other crystals with few anions or none in our tests, it missed measured formation enthalpies by 0.05 eV per atom and volumes by 1.5% on average. Its competing phases and elements may have used any of our builds. Put on one zero, their energies agreed within 0.13 meV per atom in nine of ten, but about one magnetic run in fifty ended in another state."}, "notes": ["A learned potential took the relaxation's first steps, and DFT finished it. No distortion of lower symmetry was looked for, except any that an order of spins or orbitals brings, so the crystal may be unstable against one.", "The values with spin–orbit coupling rest on a further run, with no atom moved. All the others leave it out. In our tests on six compounds, our DFT code and VASP differed by 0.01 eV per atom on average in the coupling's effect on the formation energy.", "The hull is built from a list of measured and predicted phases of these elements, in the same method. Most of those were relaxed by a learned potential and then loosely by DFT, which in a few left the potential's cell as it was.", "In our tests the cohesive energies of 22 transition metals missed by 0.4 eV per atom on average, and a compound carries its elements' errors in proportion.", "The states at the Fermi level are averaged over about 0.1 eV.", "A label such as Au1 counts that element's sites, in the structure's order.", "The formation energy is relative to fcc Ag, fcc Au and fcc Al.", "Our list of phases has no other structure of this formula, so none was compared."], "structure": {"cell": {"a": 4.359, "c": 16.132}, "sites": [["Ag", "2d", "1/3", "2/3", 0.2677], ["Au", "1a", 0, 0, 0], ["Au", "2c", 0, 0, 0.1789], ["Au", "2c", 0, 0, 0.354], ["Au", "2d", "1/3", "2/3", 0.0826], ["Au", "2d", "1/3", "2/3", 0.4515], ["Al", "2d", "1/3", "2/3", 0.6119], ["Al", "2d", "1/3", "2/3", 0.8812]], "relaxed_in": "r²SCAN", "before_relaxation": {"source": "a calculated one from the Alexandria database", "space_group": "P-3m1", "cell": {"a": 4.42, "c": 16.103}, "sites": [["Ag", "2d", "1/3", "2/3", 0.2677], ["Au", "1a", 0, 0, 0], ["Au", "2c", 0, 0, 0.1793], ["Au", "2c", 0, 0, 0.3559], ["Au", "2d", "1/3", "2/3", 0.0826], ["Au", "2d", "1/3", "2/3", 0.452], ["Al", "2d", "1/3", "2/3", 0.6146], ["Al", "2d", "1/3", "2/3", 0.8826]]}}, "values": {"formation_energy_eV_per_atom": -0.196, "energy_above_hull_meV_per_atom": 81, "cohesive_energy_eV_per_atom": 3.59, "band_gap_eV": 0.0, "states_at_fermi_level_per_eV_per_atom": 0.26, "unenhanced_sommerfeld_coefficient_mJ_per_K2_per_mol_of_atoms": 0.61, "density_g_per_cm3": 13.11, "volume_Å3_per_atom": 17.7, "magnetic_order": "none", "formation_energy_with_spin_orbit_eV_per_atom": -0.212, "band_gap_with_spin_orbit_eV": 0.0, "states_at_fermi_level_with_spin_orbit_per_eV_per_atom": 0.26, "dimensions_of_bonding": 3, "is_polar": false, "nearest_neighbours_Å": {"Au–Al": 2.58, "Au–Au": 2.82, "Ag–Au": 2.88}, "neighbours": {"Ag": "8 Au at 2.88 to 2.99 Å and 6 Al (3 at 3.18 and 3 at 3.48 Å)", "Au1": "8 Au (6 at 2.85 and 2 at 2.89 Å) and 6 Al at 3.16 Å", "Au2": "3 Al at 2.70 Å, 5 Au (1 at 2.82, 1 at 2.89 and 3 at 2.96 Å) and 3 Ag at 2.90 Å", "Au3": "3 Al at 2.58 Å, 4 Au (1 at 2.82 and 3 at 2.97 Å) and 3 Ag at 2.88 Å", "Au4": "4 Al (3 at 2.58 and 1 at 3.25 Å), 6 Au (3 at 2.85 and 3 at 2.96 Å) and 1 Ag at 2.99 Å", "Au5": "4 Al (1 at 2.59 and 3 at 2.72 Å), 6 Au (3 at 2.96 and 3 at 2.97 Å) and 1 Ag at 2.96 Å", "Al1": "7 Au (3 at 2.58, 1 at 2.59 and 3 at 2.72 Å) and 3 Ag at 3.18 Å", "Al2": "10 Au (6 at 2.58 to 2.70 and 4 at 3.16 to 3.25 Å) and 3 Ag at 3.48 Å"}, "lowest_mixture_of_other_formulas": [{"formula": "Au7Al4", "space_group": "P2_1/m", "share_of_atoms": 0.733, "formation_energy_eV_per_atom": -0.349, "structure_is_from": "our own calculations"}, {"formula": "AgAu", "space_group": "P4/mmm", "share_of_atoms": 0.267, "formation_energy_eV_per_atom": -0.079, "structure_is_by_analogy": true}], "energy_above_that_mixture_meV_per_atom": 81}, "notes_on_the_results": {"notes": ["No lower state came from starting with parallel spins."]}, "run_times": {"relaxation_and_ground_state": ["The learned potential PET-MAD, first guess at the structure, which DFT may not use (15 atoms): 13 s on 4 vCPUs (AMD EPYC).", "Our DFT code, r²SCAN single point, 4 runs (15 atoms): from 14 s (144 k-points, light settings) to 24 s (144 k-points, spin-polarised, light settings) on 4 vCPUs (Intel Xeon), summing to 73 s.", "Our DFT code, r²SCAN single point (15 atoms, 441 k-points): 11 s on 16 vCPUs (Intel Xeon).", "Our DFT code, r²SCAN relaxation (15 atoms, 225 k-points, 6 steps): 25 s on 16 vCPUs (Intel Xeon).", "Our DFT code, r²SCAN single point with band energies (15 atoms, 225 k-points, bands at 111 k-points): 20 s on 16 vCPUs (Intel Xeon).", "Our DFT code, r²SCAN single point with density of states (15 atoms, 98 k-points, 784-point k-mesh for the density of states): 28 s on 16 vCPUs (Intel Xeon).", "Our DFT code, r²SCAN+SOC single point with density of states (15 atoms, 98 k-points, 784-point k-mesh for the density of states): 29 s on 16 vCPUs (Intel Xeon).", "Together these used 36 vCPU-minutes."]}}